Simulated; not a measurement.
{"formula": "La4NiIn12", "space_group": "Im-3m", "property": "plasma frequency and Fermi velocity", "method": {"name": "r²SCAN", "program": "The DFT code and BoltzTraP2 26.3.1", "known_error": "In our tests on 28 metals, its plasma frequencies missed the measured ones by 13% in the median and were mostly too high, most of all in the magnets Fe and FeSn, at 1.7 and 2.6 times the measured."}, "notes": ["BoltzTraP2 interpolated the bands from 13728 irreducible k-points. The sums over the Fermi surface are at 300 K, without spin–orbit coupling. The plasma frequency is Drude's, unscreened. All electrons are taken to have one mean free path λ, which isn't calculated. Correlations that make electrons heavier are left out."], "values": {"plasma_frequency_eV": 3.02, "rms_fermi_velocity_1e5_m_per_s": 5.67, "resistivity_times_mean_free_path_1e-16_ohm_m2": 32.8}, "structure": {"cell": {"a": 9.552}, "sites": [["La", "8c", 0.25, 0.25, 0.25], ["Ni", "2a", 0, 0, 0], ["In", "12d", 0.25, 0, 0.5], ["In", "12e", 0.2767, 0, 0]], "relaxed_in": "r²SCAN", "starting_structure": "a calculated one from the Alexandria database"}, "ground_state": {"method": "r²SCAN", "program": "dft", "energy_above_hull_meV_per_atom": 1, "magnetic_order": "none"}, "notes_on_the_results": {"notes": ["On their own k-mesh, these sums have 0.28 states per eV and atom at the Fermi level."]}, "run_times": {"this_property": ["r²SCAN single point with band energies (17 atoms, 5×5×5 k-mesh, bands at 16 k-points): 24 s on 4 vCPUs (AMD EPYC).", "r²SCAN single point with band energies, 29 runs (17 atoms, 5×5×5 k-mesh): from 13 s (bands at 29 k-points) to 3.3 min (bands at 1,526 k-points) on 16 vCPUs (AMD EPYC), summing to 51 min.", "BoltzTraP2, band interpolation and Boltzmann transport, 7 runs (17 atoms): from 2 s (6 bands, 16 irreducible k-points) to 1.8 min (7 bands, 2,360 irreducible k-points) on 4 vCPUs (AMD EPYC), summing to 2.5 min.", "BoltzTraP2, band interpolation and Boltzmann transport, 2 runs (17 atoms, 7 bands): 10 min (6,391 irreducible k-points) and 41 min (13,728 irreducible k-points) on 32 vCPUs.", "Together these used 41 vCPU-hours."]}}